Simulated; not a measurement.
{"formula": "LiYb2InGe2", "space_group": "Pnma", "property": "band gap", "method": {"name": "HSE06, without phonons or spin–orbit coupling", "program": "dft", "known_error": "In our tests HSE06 closed several narrow gaps, of up to 0.3 eV, and an optical one of 0.75 eV. A zero can also be false where the real crystal has a lower symmetry."}, "notes": ["The remaining notes are on the crystal's structure and ground state.", "r²SCAN binds trivalent Yb too weakly, by about 0.6 eV for each Yb atom beyond its usual error, and divalent YbCl₂ by 0.4, in our tests against measurement. It also puts Yb's filled 4f levels too high, which narrows the gap of a compound of divalent Yb or closes it."], "caution": "Some of these results are doubtful; see the notes after them.", "values": {"band_gap_eV": 0.0, "band_gap_with_spin_orbit_eV": null}, "structure": {"cell": {"a": 7.147, "b": 4.357, "c": 16.615}, "sites": [["Li", "4c", 0.008, 0.25, 0.0668], ["Yb", "4c", 0.0193, 0.25, 0.7808], ["Yb", "4c", 0.156, 0.25, 0.5629], ["In", "4c", 0.1509, 0.25, 0.3489], ["Ge", "4c", 0.2303, 0.25, 0.9386], ["Ge", "4c", 0.2656, 0.25, 0.1856]], "relaxed_in": "r²SCAN", "starting_structure": "a calculated one from the Materials Project"}, "ground_state": {"method": "r²SCAN", "program": "dft", "energy_above_hull_meV_per_atom": 0, "band_gap_eV": 0.0, "band_gap_with_spin_orbit_eV": 0.0, "magnetic_order": "none"}, "notes_on_the_results": {"notes": ["The bands touch, cross or nearly do, so any gap is under 0.05 eV.", "The band edges aren't followed once the gap has closed, so how far the bands overlap or have crossed is unknown.", "With spin–orbit coupling a gap may open where bands touch or cross.", "HSE06 with spin–orbit coupling gave no result. The run with spin–orbit coupling didn't finish.", "The remaining notes are on the crystal's structure and ground state.", "The ground state's bands, in r²SCAN, touch or overlap only slightly, and that functional can close a real gap.", "Spin–orbit coupling takes the ground state's density of states at the Fermi level from 0.16 to 1.61 per eV per atom. So large a change may come from a sharp peak, and is then unreliable."]}, "run_times": {"this_property": ["HSE06 single point with band energies, 2 runs (24 atoms, 30 k-points): 6.1 min (bands at 4 k-points) and 11 min (bands at 12 k-points) on 32 vCPUs (Intel Xeon).", "HSE06+SOC single point with band energies, unfinished (24 atoms, 30 k-points, bands at 3 k-points): 10 h on 32 vCPUs (Intel Xeon).", "Together these used 329 vCPU-hours."]}}